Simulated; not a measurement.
{"formula": "SrBi2O4", "space_group": "C2/m", "property": "Seebeck coefficient against doping and temperature", "of": {"carriers": "electrons"}, "method": {"name": "Boltzmann equation at a constant relaxation time, on r²SCAN's bands with spin–orbit coupling and without rVV10", "program": "The DFT code and BoltzTraP2 26.3.1", "known_error": "In our only tests with gaps over 1 eV in r²SCAN, on three oxides and TiCoSb, whose gaps reach 2.2 eV, it fell short of all 14 measured coefficients, typically by a third. Our checks add no k-points between the lines that a note describes, so a value can occasionally be off by several times what they show, above all where many bands cross near an edge, as in a supercell."}, "notes": ["Each mass is that of one parabolic band with as many electrons and the same conductivity or Seebeck coefficient.", "While one sign of carrier conducts, the coefficient depends on how the relaxation time changes with energy, and not on its length. The second set of values has scattering in proportion to the density of states, which in doped crystals missed measurements by more, nearly always falling short, and sometimes had the wrong sign.", "The highest power factor is sought among the dopings of 10¹⁷ to 10²¹ per cm³ that give the coefficient the carriers' own sign, and leave the Fermi level within 0.5 eV of the gap.", "Doping only moves the Fermi level in the static crystal's bands, which is crude at 10²¹ per cm³. Phonon drag and polarons are left out, and whether the crystal can be so doped or so heated isn't calculated.", "The remaining notes are on the crystal's structure and ground state.", "Without spin–orbit coupling, a wide gap in r²SCAN+rVV10 of an oxide of Bi is typically within about 10% of the measured edge of absorption.", "With spin–orbit coupling a gap in r²SCAN+rVV10 is usually too narrow, so it needn't be nearer the real one than the gap without."], "caution": "Some of these results are doubtful; see the notes after them.", "values": {"net_doping_per_cm3": [1e+18, 1e+19, 1e+20, 1e+21], "seebeck_coefficient_microvolt_per_K": {"300 K": [-531, -334, -150, -25], "600 K": [-607, -409, -214, -62], "900 K": [-654, -455, -260, -95]}, "seebeck_coefficient_with_scattering_by_density_of_states_microvolt_per_K": {"300 K": [-481, -287, -121, 16], "600 K": [-570, -373, -182, 0], "900 K": [-611, -413, -216, -27]}, "seebeck_coefficient_by_axis_microvolt_per_K": {"best conducting": {"300 K": [-531, -334, -150, -16], "600 K": [-603, -405, -209, -44], "900 K": [-642, -444, -247, -70]}, "second": {"300 K": [-535, -339, -155, -37], "600 K": [-617, -419, -225, -83], "900 K": [-672, -474, -279, -122]}, "third": {"300 K": [-471, -273, -82, -21], "600 K": [-537, -338, -143, -46], "900 K": [-588, -390, -196, -74]}}, "conductivity_over_relaxation_time_1e18_per_ohm_m_s": {"300 K": [0.05, 0.5, 4.8, 31], "600 K": [0.045, 0.45, 4.3, 30], "900 K": [0.039, 0.38, 3.7, 27]}, "conductivity_over_relaxation_time_by_axis_1e18_per_ohm_m_s": {"best conducting": {"300 K": [0.092, 0.92, 8.9, 51], "600 K": [0.081, 0.81, 7.8, 48], "900 K": [0.068, 0.68, 6.5, 42]}, "second": {"300 K": [0.054, 0.53, 5.2, 42], "600 K": [0.05, 0.5, 4.9, 41], "900 K": [0.046, 0.46, 4.5, 38]}, "third": {"300 K": [0.0045, 0.044, 0.29, 0.46], "600 K": [0.0024, 0.023, 0.18, 0.51], "900 K": [0.0015, 0.015, 0.13, 0.51]}}, "fermi_level_above_the_conduction_band_bottom_eV": {"300 K": [-0.09, -0.03, 0.04, 0.27], "600 K": [-0.25, -0.12, 0.01, 0.24], "900 K": [-0.42, -0.24, -0.05, 0.21]}, "conductivity_mass_in_electron_masses": {"300 K": [0.56, 0.56, 0.59, 0.9], "600 K": [0.63, 0.63, 0.65, 0.95], "900 K": [0.73, 0.73, 0.76, 1.0]}, "seebeck_mass_in_electron_masses": {"300 K": [1.3, 1.3, 1.3, 0.85], "600 K": [1.2, 1.2, 1.2, 1.0], "900 K": [1.2, 1.2, 1.1, 1.1]}, "highest_power_factor_over_relaxation_time_1e10_W_per_m_K2_s": {"300 K": 11, "600 K": 21, "900 K": 30}, "doping_at_that_power_factor_per_cm3": {"300 K": 1e+20, "600 K": 2e+20, "900 K": 3e+20}, "seebeck_coefficient_at_that_power_factor_microvolt_per_K": {"300 K": -153, "600 K": -170, "900 K": -170}, "gap_of_these_bands_eV": 2.93}, "structure": {"cell": {"a": 19.22, "b": 4.328, "c": 5.991, "beta": 93.55}, "sites": [["Sr", "4i", 0.2349, 0, 0.2605], ["Bi", "4i", 0.101, 0, 0.812], ["Bi", "4i", 0.4248, 0, 0.7258], ["O", "4i", 0.0914, 0, 0.1713], ["O", "4i", 0.2056, 0, 0.8501], ["O", "4i", 0.3268, 0, 0.5764], ["O", "4i", 0.4057, 0, 0.074]], "relaxed_in": "r²SCAN+rVV10", "starting_structure": "a calculated one from the Materials Project"}, "ground_state": {"method": "r²SCAN+rVV10", "program": "dft", "energy_above_hull_meV_per_atom": 0, "magnetic_order": "none"}, "notes_on_the_results": {"notes": ["The bands have a gap of 2.93 eV, against a gap of 3.10 eV without spin–orbit coupling.", "Within 0.3 eV of their bottom, the conduction bands have minima at a point near k = (0, 0.31, 0.5) (2 valleys). Here k is in the reciprocal axes of the conventional cell. Valleys with a barrier of under 15 meV between them count as one. Where two bands cross, the interpolation can make the crossing look like a valley.", "The sums count the calculated bands' states within 1.2 eV of the band edges, with BoltzTraP2's limit on the Fermi function's argument (fd._FD_XMAX) set to 60. For the second set, our script finds the mean squared velocity at each energy in bins of 0.005 meV, on up to eight randomly shifted k-meshes.", "BoltzTraP2 interpolated the bands from 1,496 k-points that symmetry leaves distinct, and misses further points near the edges by about 1 meV. The crystal's lattice planes lie up to 9.6 Å apart, so each k-point near a band edge was put on a line of 16 across the zone, at right angles to those planes. As a check, the sums were repeated with lines of half as many, and with a Fourier series that is smoother from one line to the next, each time with other random shifts. That changes the given tables of Seebeck coefficients and conductivities by 1% or less, with a coefficient's size taken as at least 86 μV/K and at most 500.", "The values without an axis are for grains of all orientations side by side. In so low a symmetry the axes are the conductivity's principal ones, which are found anew at each doping and temperature. It can conduct under 5% as well along the third as it does at best, so the coefficient there is of little use."]}, "run_times": {"this_property": ["r²SCAN single point, 2 runs (14 atoms): 5 s (36 k-points) and 12 s (160 k-points) on 4 vCPUs (AMD EPYC).", "r²SCAN single point with band energies (14 atoms, 36 k-points, bands at 94 k-points): 14 s on 16 vCPUs (Intel Xeon).", "r²SCAN single point with band energies, 2 runs (14 atoms, 36 k-points): 10 s (bands at 32 k-points) and 10 s (bands at 30 k-points) on 4 vCPUs (AMD EPYC).", "r²SCAN+SOC single point with band energies, 8 runs (14 atoms, 36 k-points): from 89 s (bands at 51 k-points) to 7.6 min (bands at 220 k-points) on 16 vCPUs, summing to 38 min.", "BoltzTraP2, band interpolation and Boltzmann transport, 3 runs (14 atoms, 14 bands): from 16 s (756 irreducible k-points) to 23 s (1,496 irreducible k-points) on 4 vCPUs (AMD EPYC), summing to 58 s.", "BoltzTraP2, band interpolation and search for valleys (14 atoms, 14 bands, 405 irreducible k-points): 3 s on 4 vCPUs (Intel Xeon).", "Together these used 10 vCPU-hours."]}}